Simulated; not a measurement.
{"formula": "TmPtSn", "space_group": "P-62m", "property": "Mössbauer parameters", "of": {"nucleus": "119Sn"}, "method": {"name": "r²SCAN", "program": "our DFT code", "known_error": "In our tests its isomer shifts missed 27 measured ones by 0.12 mm/s on average, and its splittings were typically a quarter off, and too large for tin(II)."}, "notes": ["The parameters are for atoms at rest. Velocities are for the γ ray of 23.87 keV. The splitting has the sign of eQVzz, for the excited level's tabulated quadrupole moment Q of −132 mb (Stone, IAEA, INDC(NDS)-0833, 2021).", "The isomer shift is against CaSnO₃ or SnO₂, from the density at the nucleus by a straight line that is fitted to the measured shifts of 27 sites. How well it ranks similar crystals hasn't been tested. Any hyperfine field from the 4f moments of Tm is left out.", "Spin–orbit coupling is left out, which can move the gradients at and beside Pt and Sn. In our tests it moved some heavy elements' by next to nothing, and Bi's in Bi₂Se₃ by over half.", "The remaining notes are on the crystal's structure and ground state.", "Tm is calculated as trivalent, with its 4f electrons held in the core, so their moment and levels are left out. Its PAW file is pslibrary's, regenerated with an added f projector that was set by agreement with VASP.", "The ground state's values with spin–orbit coupling are our DFT code's without it, plus the changes that VASP finds in r²SCAN, since our DFT code can't add it with our PAW files that hold 4f electrons in the core."], "caution": "The crystal's structure or ground state is in some doubt; see the notes after the results.", "structure": {"cell": {"a": 7.425, "c": 3.953}, "sites": [["Tm", "3f", 0.4036, 0, 0], ["Pt", "1a", 0, 0, 0], ["Pt", "2d", "1/3", "2/3", 0.5], ["Sn", "3g", 0.7391, 0, 0.5]], "relaxed_in": "r²SCAN", "starting_structure": "a calculated one from the Materials Project"}, "values": {"sites": {"Sn": {"isomer_shift_mm_per_s": 1.59, "quadrupole_splitting_mm_per_s": -0.64, "Vzz_1e21_V_per_m2": 7.24, "asymmetry": 0.68, "Vzz_axis": "at right angles to c"}}}, "ground_state": {"method": "r²SCAN", "program": "our DFT code", "energy_above_hull_meV_per_atom": 0, "magnetic_order_without_4f_moments": "none"}, "notes_on_the_results": {"notes": ["By Löwdin's projections, Sn's valence shell holds 1.33 s and 3.00 p electrons, of which the p orbital along the axis of Vzz holds 0.92 electrons, and the two across it 1.04 each on average. These counts move charge from anions to cations, so they compare only between sites with like neighbours, and to about 0.03 electron. In our tests an imbalance of under 0.2 electron followed the gradient poorly. In a few test crystals an s electron was worth about +3.6 mm/s of shift, and a p electron −0.4.", "The remaining notes are on the crystal's structure and ground state.", "Learned potentials relaxed some other structures of this formula and put them higher, and DFT didn't calculate them, so one may still be lower."]}, "run_times": {"this_property": ["Our DFT code, r²SCAN single point with electric field gradients (9 atoms, 2,541 k-points): 20 s on 16 vCPUs (AMD EPYC).", "Our DFT code, r²SCAN single point with electric field gradients (9 atoms, 1,296 k-points): 76 s on 4 vCPUs (AMD EPYC).", "Our DFT code, r²SCAN single point (9 atoms, 637 k-points): 39 s on 4 vCPUs (AMD EPYC).", "Together these used 13 vCPU-minutes."]}}